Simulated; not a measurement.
{"formula": "SrAl12O19", "space_group": "P6_3mc", "property": "lattice thermal conductivity", "of": {"temperature_K": 600}, "method": {"name": "the phonons' Boltzmann equation with three-phonon, four-phonon and isotope scattering, and wave-like tunnelling between branches, on forces from r²SCAN", "program": "The DFT code, phono3py 4.13 and FourPhonon 1.3, with our own scripts for the force constants", "known_error": "In our test of r²SCAN near 300 K on 44 crystals that are bonded in three dimensions, it lay typically 13% above single crystals' measured values and 50% above polycrystals', and one in ten was off by a factor of 2."}, "notes": ["The crystal is taken as perfectly ordered, and any mixing of its elements on one kind of site, as in a solid solution, would usually lower the conductivity, and greatly if their masses differ widely.", "The conductivity is a mean over directions, for the perfect lattice as it is at 0 K, whether or not that survives to this temperature.", "The force constants were fitted to the forces in 24 randomly displaced supercells, with Born charges found by perturbation theory with r²SCAN.", "The strongest bonds set the cubic forces' share, which says little of a loosely held atom.", "The carriers' medians are weighted by the heat that each mode carries, and that of the free path needn't be the product of the other two. These medians follow whichever modes still carry the heat, so more scattering can raise them.", "Branches are counted from the lowest at each wavevector.", "The phonons' mesh has 75 wavevectors, and a listed mode's share of the heat is that of all its equivalent wavevectors together. The modes nearest Γ also stand for the longer waves that the mesh misses, so their shares, and those of the lowest frequencies, depend on the mesh.", "Tunnelling between branches is in the conductivity, and is left out of the shares of the heat and of the medians.", "An element's sites are numbered in the order in which the structure lists them.", "Wavevectors q are in the reciprocal axes of the conventional cell.", "The remaining notes are on the crystal's structure and ground state.", "The gap in r²SCAN is typically 20 to 30% too narrow, by our tests."], "values": {"conductivity_W_per_m_K": 4.1, "conductivity_by_axis_W_per_m_K": {"a": 4.5, "b": 4.5, "c": 3.1}, "isotopically_pure_conductivity_W_per_m_K": 4.1, "conductivity_in_100_nm_grains_W_per_m_K": 3.7, "conductivity_by_axis_within_one_100_nm_grain_W_per_m_K": {"a": 4.2, "b": 4.2, "c": 2.7}, "frequency_below_which_heat_is_carried_in_100_nm_grains_cm-1": {"50%": 156, "90%": 445}, "percent_of_heat_by_the_lowest_three_branches_in_100_nm_grains": 32, "lattice_thermal_diffusivity_mm2_per_s": 1.0, "isochoric_heat_capacity_MJ_per_m3_K": 3.96, "heat_carriers": {"median_free_path_nm": 6.1, "median_speed_km_per_s": 4.4, "median_lifetime_ps": 1.5, "percent_of_heat_capacity_that_carries_half_the_heat": 0.69}, "frequency_below_which_heat_is_carried_cm-1": {"50%": 118, "90%": 408}, "percent_of_heat_by_frequency_cm-1": {"0 to 100": 47, "100 to 200": 22, "200 to 300": 12, "300 to 400": 8, "400 to 500": 4, "500 to 600": 3, "over 600": 3}, "percent_of_heat_by_branch": {"1": 15, "2": 21, "3": 3, "4": 6, "5": 4, "6": 1, "7 to 192": 50}, "modes_that_carry_the_most_heat": [{"branch": 2, "at": "q = (1/5, 0, 1/3)", "equivalent_wavevectors": 12, "frequency_cm-1": 80, "speed_km_per_s": 4.6, "lifetime_ps": 4.5, "percent_of_heat": 9.5}, {"branch": 1, "at": "q = (1/5, 0, 0)", "equivalent_wavevectors": 6, "frequency_cm-1": 72, "speed_km_per_s": 4.9, "lifetime_ps": 5.6, "percent_of_heat": 7.7}, {"branch": 2, "at": "q = (1/5, 0, 0)", "equivalent_wavevectors": 6, "frequency_cm-1": 76, "speed_km_per_s": 4.8, "lifetime_ps": 5.2, "percent_of_heat": 6.5}, {"branch": 1, "at": "q = (0, 0, 1/3)", "equivalent_wavevectors": 2, "frequency_cm-1": 26, "speed_km_per_s": 5.2, "lifetime_ps": 32, "percent_of_heat": 4.0}, {"branch": 2, "at": "q = (0, 0, 1/3)", "equivalent_wavevectors": 2, "frequency_cm-1": 26, "speed_km_per_s": 5.2, "lifetime_ps": 32, "percent_of_heat": 4.0}, {"branch": 4, "at": "q = (1/5, 0, 1/3)", "equivalent_wavevectors": 12, "frequency_cm-1": 90, "speed_km_per_s": 4.2, "lifetime_ps": 3.7, "percent_of_heat": 3.3}, {"branch": 1, "at": "q = (1/5, 0, 1/3)", "equivalent_wavevectors": 12, "frequency_cm-1": 75, "speed_km_per_s": 4.5, "lifetime_ps": 1.6, "percent_of_heat": 3.2}, {"branch": 13, "at": "q = (1/5, 0, 1/3)", "equivalent_wavevectors": 12, "frequency_cm-1": 156, "speed_km_per_s": 5.8, "lifetime_ps": 0.92, "percent_of_heat": 3.0}], "heat_capacity_weighted_anharmonic_linewidth_percent_of_frequency": 2.9, "cubic_forces_at_classical_thermal_displacements_percent_of_harmonic": 16, "four_phonon_percent_of_heat_carrying_phonons_scattering": 9, "tunnelling_percent_of_conductivity": 41}, "structure": {"cell": {"a": 5.567, "c": 22.023}, "sites": [["Sr", "2b", "1/3", "2/3", 0.0002], ["Al", "2a", 0, 0, 0.0132], ["Al", "2a", 0, 0, 0.2527], ["Al", "2b", "1/3", "2/3", 0.2807], ["Al", "2b", "1/3", "2/3", 0.4433], ["Al", "2b", "1/3", "2/3", 0.5621], ["Al", "2b", "1/3", "2/3", 0.7245], ["Al", "6c", 0.1676, 0.8324, 0.8612], ["Al", "6c", 0.1693, 0.8307, 0.1445], ["O", "2a", 0, 0, 0.1027], ["O", "2a", 0, 0, 0.3989], ["O", "2b", "1/3", "2/3", 0.1981], ["O", "2b", "1/3", "2/3", 0.8068], ["O", "6c", 0.1546, 0.8454, 0.7001], ["O", "6c", 0.1555, 0.8445, 0.3035], ["O", "6c", 0.1809, 0.8191, 0.5036], ["O", "6c", 0.4976, 0.5024, 0.1047], ["O", "6c", 0.4979, 0.5021, 0.9007]], "relaxed_in": "r²SCAN", "starting_structure": "a calculated one from the Alexandria database"}, "ground_state": {"method": "r²SCAN", "program": "dft", "energy_above_hull_meV_per_atom": 0, "magnetic_order": "none"}, "notes_on_the_results": {"notes": ["The conductivity would be 6% higher without four-phonon scattering, and unchanged in the relaxation-time approximation.", "Our own correction for the longest sound waves, which phono3py's mesh samples poorly, gives 5% of the conductivity.", "The grains' walls are taken to scatter every phonon. The conductivity in grains includes 1.7 W/(m K) of tunnelling, which was calculated again with the walls' scattering added to the modes' widths. The values by axis within one grain include tunnelling.", "Tunnelling isn't calculated again for the mean values without four-phonon scattering and with one isotope of each element, but is held at 1.7 W/(m K).", "By the fitted force constants, the lowest optical mode at Γ is 73 cm⁻¹, moving the atoms mostly perpendicular to c, with 51% of its kinetic energy on Al (16% on Al8 and 12% on Al7) and 48% on O (11% on O5 and 10% on O6); and the lowest mode of the waves that double the cell, at A, is 39 cm⁻¹, moving the atoms mostly perpendicular to c, with 45% of its kinetic energy on Al (11% on Al8 and 11% on Al7), 42% on O and 13% on Sr. Under 40 cm⁻¹ the fit can be off by tens of cm⁻¹, and can hide a weak instability. A mode can be low because its atoms are heavy, so these shares needn't show which atom is held most loosely.", "A separate calculation of its harmonic spectrum, by frozen waves, found no imaginary mode at its own wavevectors."]}, "run_times": {"this_property": ["Drawing of randomly displaced supercells: 6 s on 4 vCPUs (AMD EPYC).", "r²SCAN single point, 28 runs: from 19 s (192 atoms, 4 k-points) to 65 s (320 atoms, 4 k-points) on 16 vCPUs (AMD EPYC), summing to 18 min.", "r²SCAN DFPT permittivity and Born charges with their ground state (64 atoms, 16 k-points, further k-points of its own for the field's response): 33 s on 16 vCPUs (AMD EPYC).", "phono3py and FourPhonon, phonon Boltzmann transport with three-phonon scattering and randomly sampled four-phonon processes, after a fit of force constants to given forces (64 atoms, 75 three-phonon q-points): 19 min on 16 vCPUs (AMD EPYC).", "Together these used 10 vCPU-hours."]}}